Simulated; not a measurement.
{"material": "amorphous SiO₂/largely crystalline HfO₂ with an oxide layer of 50% Sc and 50% Te", "family": "dipole layers between amorphous silica and largely crystalline hafnia", "design": {"dopant": "Sc", "codopant": "Te", "share": 50}, "added_cations_1e14_per_cm2": {"Sc": 3.63, "Te": 3.63}, "method": "Learned potentials made this structure. NEP89 quenched the two films, and PET-MAD relaxed them, and then, with every mass set to 25 u, melted the middle of the stack at 5000 K, held it at 3200 K for 4.5 ps, cooled it to 1400 K in 9 ps and then to 100 K, and relaxed it. r²SCAN at 500 eV (PAW, Γ point, dipole correction) then relaxed it for up to 12 steps, towards 0.12 eV/Å. Atoms tagged 0 stayed where the potentials put them, and those tagged 2 moved as one body. The undoped stacks' and crystalline oxides' values were calculated beforehand in the DFT code, with the same PAW files. A threshold shift is the vacuum step of a blank, which is the same stack with a layer of HfO₂, less this stack's.", "check_against_measurements": "This method missed its check: for six elements, differences between mean shifts were 0.32 V off, where 0.25 was allowed and predicting no change gives 0.44. That supports a large change's direction, and not its size. The other quantities are unchecked. Measured with Sc alone, in other stacks: −0.05 V for a whole film of its oxide, with fixed charge taken out (Adachi et al., ECS Transactions 11(4), 157, 2007). No measured shift was compared for Te.", "limits": "There is no silicon channel, gate metal or fixed charge, and the layer was put at the interface by hand. The potentials have no explicit long-range electrostatics. PET-MAD's energies favour large dipoles more than r²SCAN's do, so it probably exaggerates differences between layers. The slab's free faces can set its gap. The melt's height is fixed by an assumed volume for each oxide, which the added thickness mostly repeats.", "note": "This is one small glass. Its step scatters from glass to glass by 0.6 to 1.2 V, depending on the layer, so only the mean of many is a prediction. A state's shares are as the DFT code divides it among the atoms, and another division would give other shares.", "zero_of_the_shifts": "The blank only adds HfO₂ to HfO₂, which should shift nothing, yet its vacuum step lies 0.26 ± 0.05 V from that of the stack with no layer, for an unknown cause. So the zero of these shifts is unsure by about that much, and those from the blank were mostly more negative than the measured ones.", "threshold_shift_of_all_cells_V": {"mean": -0.511, "standard_error": 0.065, "cells": 126, "mean_from_the_stack_with_no_layer": -0.248}, "r2SCAN": {"vacuum_step_hafnia_less_silica_eV": -1.204, "slab_gap_eV": 3.82, "highest_filled_state_shares": {"O": 0.95, "Si": 0.0, "Hf": 0.05, "Te": 0.0, "Sc": 0.0}, "lowest_empty_state_shares": {"O": 0.4, "Si": 0.0, "Hf": 0.09, "Te": 0.45, "Sc": 0.06}, "threshold_shift_V": 0.113, "largest_force_left_eV_per_angstrom": 0.101, "dopants": {"Sc": {"effective_coordination_number": 5.02, "oxygen_bond_angstrom": 2.08, "share_of_its_oxygens_on_Si": 0.12, "share_of_its_oxygens_on_Hf": 0.53}, "Te": {"effective_coordination_number": 3.03, "oxygen_bond_angstrom": 1.884, "share_of_its_oxygens_on_Si": 0.0, "share_of_its_oxygens_on_Hf": 0.58}}, "Si_O_Si_bridges": 47, "oxygens_on_one_Si": 2, "O_O_bonds": 0}, "structure_from_the_learned_potentials": {"cell_angstrom": [10.5, 10.5, 30.0], "elements": "O O O Si O O Si Si O O O O O O Si O O Si Si O O O Si O O Si Si Si Si O O O Si Si O O O O O O O O O Si O Si O O O O O O Si Si Si O Si O Si O Si O O Si O Si Si O O O O O O O Hf Hf O O O Hf O O O Hf O Hf Hf O O O O Hf O Hf O O Hf O Hf O Hf O O Hf O Hf O O O O O O Hf O O O O Hf Hf Hf O O O O O Hf O Hf O O O Hf Hf Hf O O Hf O Hf O O O O O Te Sc O O Sc O Te O O O Sc O O O O Sc O Te O O O Te", "tags": "0101010001001100011110011111000000101000011100110011001110000000111100112121111221111222211111112111122221221222211122112221111212112112212211211111111111111111111111", "positions_angstrom": [[1.491, 1.993, 9.016], [2.233, 4.331, 10.447], [9.067, 2.102, 5.51], [4.874, 9.169, 11.727], [9.126, 8.83, 7.668], [2.495, 6.189, 12.303], [10.117, 4.784, 8.392], [3.852, 3.66, 6.679], [1.049, 8.034, 7.735], [5.058, 8.369, 10.35], [8.272, 7.332, 5.668], [5.706, 0.946, 8.237], [7.465, 2.151, 9.933], [0.277, 10.142, 9.18], [5.2, 6.271, 7.294], [8.322, 10.027, 5.473], [3.523, 3.583, 8.239], [0.751, 0.929, 9.992], [2.178, 4.622, 12.07], [0.583, 4.355, 12.402], [6.361, 9.232, 12.392], [2.605, 4.09, 5.767], [10.39, 8.672, 8.671], [1.809, 0.435, 11.123], [9.35, 6.279, 11.961], [8.506, 2.12, 11.179], [7.636, 9.904, 11.609], [9.757, 4.744, 11.569], [1.323, 4.971, 6.142], [8.034, 4.657, 5.864], [4.728, 7.453, 6.288], [4.507, 6.543, 8.741], [7.152, 0.854, 8.988], [3.943, 8.838, 6.584], [2.527, 7.759, 10.211], [4.949, 4.838, 6.59], [9.982, 1.643, 10.703], [9.481, 3.463, 7.688], [6.614, 1.457, 5.792], [8.233, 0.871, 7.769], [0.058, 4.29, 5.402], [7.354, 10.081, 10.005], [2.578, 6.124, 15.629], [3.89, 7.878, 9.356], [1.112, 4.947, 7.77], [1.286, 8.006, 6.122], [8.873, 8.93, 11.933], [3.586, 2.264, 10.594], [4.82, 10.1, 6.157], [6.773, 6.34, 7.555], [8.635, 3.587, 11.865], [10.049, 7.723, 9.918], [9.26, 3.594, 6.071], [5.319, 1.043, 6.647], [2.686, 3.072, 9.518], [3.591, 8.516, 12.515], [3.214, 1.106, 11.66], [9.29, 6.03, 7.753], [9.034, 8.709, 6.043], [0.013, 8.662, 5.394], [8.076, 6.075, 6.671], [2.578, 8.879, 5.734], [1.52, 6.485, 5.645], [8.101, 0.973, 6.146], [6.989, 7.425, 17.544], [2.349, 7.683, 11.814], [9.891, 7.751, 11.521], [0.834, 8.151, 12.187], [3.565, 8.89, 8.163], [4.25, 2.17, 6.251], [4.524, 0.191, 11.447], [7.965, 0.915, 12.179], [6.912, 5.4, 23.9], [9.477, 5.965, 18.83], [4.2, 5.637, 23.999], [4.352, 1.479, 20.597], [9.978, 1.009, 15.504], [7.312, 2.224, 18.725], [4.357, 3.585, 16.421], [4.317, 1.734, 24.039], [8.224, 0.285, 24.041], [1.874, 2.468, 15.384], [4.971, 3.437, 20.52], [9.729, 9.058, 20.359], [8.658, 0.098, 19.654], [6.982, 7.327, 23.213], [1.418, 3.593, 22.43], [5.279, 7.35, 24.432], [10.498, 3.517, 24.019], [1.125, 9.907, 20.597], [5.867, 6.77, 20.124], [2.168, 8.32, 19.696], [6.189, 9.963, 17.897], [1.324, 2.145, 18.695], [8.191, 1.483, 21.76], [4.048, 9.019, 19.089], [9.575, 9.107, 23.835], [2.304, 4.586, 20.823], [6.068, 8.834, 19.624], [8.082, 8.018, 19.69], [8.769, 2.229, 20.021], [8.041, 8.085, 24.606], [8.327, 6.21, 22.068], [9.19, 5.136, 23.593], [5.708, 1.983, 22.606], [7.741, 5.926, 19.914], [2.731, 2.143, 22.957], [4.911, 5.424, 22.184], [0.25, 8.707, 18.553], [2.346, 5.049, 23.436], [2.995, 0.026, 24.199], [8.5, 9.04, 22.124], [6.402, 3.905, 22.451], [5.702, 2.451, 13.864], [3.069, 7.3, 21.191], [2.398, 1.798, 20.315], [10.274, 6.796, 24.079], [4.19, 8.964, 23.669], [7.91, 0.537, 17.677], [0.36, 10.15, 16.784], [4.648, 3.684, 24.514], [5.508, 0.044, 24.159], [8.035, 3.324, 23.498], [4.461, 1.517, 18.577], [6.011, 0.14, 20.563], [0.712, 5.3, 19.656], [4.499, 5.063, 18.484], [9.402, 1.829, 23.376], [7.095, 4.794, 18.105], [0.223, 0.379, 23.986], [1.566, 10.205, 15.037], [4.011, 5.596, 20.316], [6.844, 0.144, 22.533], [4.068, 10.337, 17.398], [10.415, 3.36, 19.801], [2.894, 7.377, 23.895], [1.704, 0.247, 22.466], [3.645, 10.32, 21.847], [1.31, 6.854, 22.687], [5.815, 8.798, 22.266], [0.3, 1.84, 21.921], [0.071, 5.11, 21.985], [0.852, 8.823, 22.802], [4.638, 0.667, 15.625], [0.915, 1.332, 14.245], [9.288, 7.547, 17.398], [0.536, 7.248, 20.702], [2.265, 6.44, 18.805], [3.756, 2.803, 14.572], [2.089, 0.423, 17.718], [2.192, 7.892, 15.16], [7.653, 4.034, 20.803], [10.059, 1.32, 18.116], [0.547, 8.076, 16.137], [3.045, 4.974, 17.135], [7.127, 1.689, 16.191], [3.321, 8.65, 16.481], [3.144, 3.902, 13.076], [8.664, 6.128, 15.998], [5.498, 3.296, 18.171], [2.994, 1.296, 13.235], [6.302, 0.92, 14.681], [10.018, 4.716, 9.972], [8.885, 9.483, 16.876], [1.592, 4.007, 18.076], [6.89, 5.867, 16.521]]}, "structure_after_r2SCAN": {"cell_angstrom": [10.5, 10.5, 30.0], "elements": "O O O Si O O Si Si O O O O O O Si O O Si Si O O O Si O O Si Si Si Si O O O Si Si O O O O O O O O O Si O Si O O O O O O Si Si Si O Si O Si O Si O O Si O Si Si O O O O O O O Hf Hf O O O Hf O O O Hf O Hf Hf O O O O Hf O Hf O O Hf O Hf O Hf O O Hf O Hf O O O O O O Hf O O O O Hf Hf Hf O O O O O Hf O Hf O O O Hf Hf Hf O O Hf O Hf O O O O O Te Sc O O Sc O Te O O O Sc O O O O Sc O Te O O O Te", "tags": "0101010001001100011110011111000000101000011100110011001110000000111100112121111221111222211111112111122221221222211122112221111212112112212211211111111111111111111111", "positions_angstrom": [[1.491, 1.993, 9.016], [2.268, 4.329, 10.453], [9.067, 2.102, 5.51], [4.861, 9.154, 11.751], [9.126, 8.83, 7.668], [2.406, 6.18, 12.337], [10.117, 4.784, 8.392], [3.852, 3.66, 6.679], [1.049, 8.034, 7.735], [5.034, 8.398, 10.35], [8.272, 7.332, 5.668], [5.706, 0.946, 8.237], [7.466, 2.149, 9.93], [0.264, 10.146, 9.167], [5.2, 6.271, 7.294], [8.322, 10.027, 5.473], [3.523, 3.583, 8.239], [0.746, 0.924, 9.987], [2.17, 4.605, 12.077], [0.586, 4.267, 12.381], [6.358, 9.196, 12.389], [2.605, 4.09, 5.767], [10.39, 8.672, 8.671], [1.813, 0.407, 11.094], [9.403, 6.259, 11.977], [8.499, 2.1, 11.186], [7.62, 9.892, 11.609], [9.768, 4.713, 11.57], [1.323, 4.971, 6.142], [8.034, 4.657, 5.864], [4.728, 7.453, 6.288], [4.507, 6.543, 8.741], [7.152, 0.854, 8.988], [3.943, 8.838, 6.584], [2.53, 7.726, 10.228], [4.949, 4.838, 6.59], [9.978, 1.632, 10.704], [9.481, 3.463, 7.688], [6.614, 1.457, 5.792], [8.233, 0.871, 7.769], [0.058, 4.29, 5.402], [7.341, 10.076, 10.0], [1.928, 6.037, 15.856], [3.88, 7.875, 9.36], [1.112, 4.947, 7.77], [1.286, 8.006, 6.122], [8.853, 8.902, 11.918], [3.58, 2.236, 10.602], [4.82, 10.1, 6.157], [6.773, 6.34, 7.555], [8.627, 3.574, 11.864], [10.057, 7.714, 9.913], [9.26, 3.594, 6.071], [5.319, 1.043, 6.647], [2.694, 3.06, 9.524], [3.589, 8.476, 12.539], [3.187, 1.093, 11.684], [9.29, 6.03, 7.753], [9.034, 8.709, 6.043], [0.013, 8.662, 5.394], [8.076, 6.075, 6.671], [2.578, 8.879, 5.734], [1.52, 6.485, 5.645], [8.101, 0.973, 6.146], [6.77, 7.191, 17.276], [2.334, 7.676, 11.834], [9.897, 7.744, 11.516], [0.826, 8.19, 12.179], [3.565, 8.89, 8.163], [4.25, 2.17, 6.251], [4.513, 0.187, 11.529], [7.95, 0.898, 12.177], [6.182, 5.33, 24.136], [8.783, 5.976, 19.128], [3.47, 5.567, 24.236], [3.624, 1.422, 20.83], [9.628, 0.92, 15.238], [6.632, 2.057, 18.844], [3.836, 3.524, 16.577], [3.587, 1.665, 24.275], [7.494, 0.216, 24.278], [1.494, 2.445, 15.234], [4.237, 3.365, 20.838], [9.024, 8.924, 20.566], [8.165, 0.126, 19.902], [6.252, 7.258, 23.45], [0.688, 3.523, 22.667], [4.549, 7.28, 24.669], [9.768, 3.448, 24.255], [0.409, 9.796, 20.821], [5.096, 6.664, 20.278], [1.417, 8.204, 19.894], [5.528, 9.724, 18.23], [0.581, 1.973, 18.895], [7.436, 1.438, 22.006], [3.268, 9.024, 19.361], [8.845, 9.038, 24.071], [1.544, 4.477, 21.038], [5.211, 8.763, 20.03], [7.22, 8.031, 19.931], [7.918, 2.259, 20.282], [7.311, 8.016, 24.842], [7.598, 6.14, 22.305], [8.461, 5.067, 23.83], [4.978, 1.914, 22.842], [7.023, 5.916, 20.111], [2.001, 2.074, 23.194], [4.181, 5.354, 22.421], [-0.443, 8.521, 18.788], [1.616, 4.98, 23.673], [2.265, -0.044, 24.435], [7.77, 8.971, 22.361], [5.672, 3.836, 22.688], [5.439, 2.322, 14.185], [2.351, 7.194, 21.397], [1.676, 1.668, 20.524], [9.544, 6.727, 24.316], [3.46, 8.894, 23.905], [7.306, 0.246, 17.995], [-0.237, 10.219, 16.718], [3.918, 3.615, 24.75], [4.778, -0.025, 24.396], [7.306, 3.254, 23.734], [3.815, 1.448, 18.808], [5.324, 0.128, 20.816], [-0.005, 5.16, 19.842], [3.751, 4.853, 18.732], [8.672, 1.759, 23.612], [6.477, 4.722, 18.338], [-0.507, 0.31, 24.223], [1.312, 10.172, 15.132], [3.28, 5.457, 20.547], [6.114, 0.074, 22.77], [3.462, 10.263, 17.618], [9.638, 3.214, 19.914], [2.164, 7.308, 24.131], [0.974, 0.178, 22.702], [2.94, 10.252, 22.109], [0.58, 6.785, 22.924], [5.085, 8.729, 22.502], [-0.424, 1.782, 22.159], [-0.688, 5.001, 22.199], [0.122, 8.754, 23.038], [4.214, 0.574, 15.902], [0.685, 1.174, 14.142], [8.891, 7.426, 17.441], [-0.174, 7.145, 20.959], [1.525, 6.295, 19.011], [3.454, 2.779, 14.655], [1.467, 0.36, 17.83], [1.76, 7.822, 15.344], [6.889, 3.985, 20.999], [9.45, 1.141, 17.998], [0.076, 8.113, 16.208], [2.381, 4.792, 17.305], [6.814, 1.327, 16.349], [2.825, 8.517, 16.724], [3.153, 3.91, 13.088], [8.656, 5.596, 16.376], [4.855, 3.209, 18.334], [2.894, 1.271, 13.246], [5.846, 0.693, 14.9], [10.024, 4.706, 9.971], [8.374, 9.395, 16.953], [0.942, 3.805, 18.274], [6.811, 5.468, 16.581]]}, "run_times": ["melt and quench of 2 cells with the learned potential PET-MAD, 64 runs (166 atoms): 2,055 to 4,814 s each on 4 vCPUs (AMD EPYC, Intel Xeon).", "r²SCAN relaxation, 128 runs (166 atoms): 116 to 928 s each on 16 vCPUs (AMD EPYC, Intel Xeon).", "HSE06 single point, 4 runs (166 atoms): 445 to 542 s each on 16 vCPUs (AMD EPYC)."]}